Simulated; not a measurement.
{"formula": "C30H20Cl2", "space_group": "P-1", "property": "Bader charges", "method": {"name": "r²SCAN+rVV10, with Bader's analysis of the density", "program": "our DFT code", "known_error": "In our tests on over 100 crystals, our DFT code's and VASP's mean charges of an element differed by 0.01 e in the median, and by about 0.3 e at most, in perchlorates, where our DFT code's match a calculation with all the electrons."}, "notes": ["Sites are numbered by element in the order of the structure's list, and are given only where an element's atoms differ by 0.05 e or more.", "A Bader charge is not an oxidation state: in a salt it's usually smaller, and in an alloy it also counts how the atoms share the space.", "Our own script averages the atoms' charges, and gives any maximum of the density on a bond between two like atoms of a non-metal or metalloid to those atoms."], "caution": "The crystal's structure or ground state is in some doubt; see the notes after the results.", "structure": {"cell": {"a": 6.736, "b": 9.436, "c": 9.454, "alpha": 66.69, "beta": 72.81, "gamma": 79.1}, "sites": [["C", "2i", 0.0174, 0.0395, 0.3097], ["C", "2i", 0.0774, 0.7848, 0.085], ["C", "2i", 0.1097, 0.3051, 0.1867], ["C", "2i", 0.1004, 0.5898, 0.3435], ["C", "2i", 0.0973, 0.6434, 0.7683], ["C", "2i", 0.1193, 0.3788, 0.5947], ["C", "2i", 0.1388, 0.1874, 0.8559], ["C", "2i", 0.1652, 0.1469, 0.2274], ["C", "2i", 0.1887, 0.9069, 0.6459], ["C", "2i", 0.1925, 0.6766, 0.1821], ["C", "2i", 0.2184, 0.4681, 0.437], ["C", "2i", 0.2331, 0.2658, 0.7009], ["C", "2i", 0.2507, 0.7487, 0.6815], ["C", "2i", 0.4395, 0.437, 0.3682], ["C", "2i", 0.4692, 0.7048, 0.6235], ["H", "2i", 0.063, 0.9168, 0.3394], ["H", "2i", 0.1501, 0.8462, 0.9615], ["H", "2i", 0.1385, 0.5198, 0.801], ["H", "2i", 0.2278, 0.3869, 0.1213], ["H", "2i", 0.231, 0.1055, 0.9346], ["H", "2i", 0.3056, 0.9896, 0.5808], ["H", "2i", 0.3569, 0.653, 0.1335], ["H", "2i", 0.3995, 0.2447, 0.6588], ["H", "2i", 0.4323, 0.1993, 0.4346], ["H", "2i", 0.4677, 0.4639, 0.6956], ["Cl", "2i", 0.425, 0.0814, 0.1733]], "relaxed_in": "r²SCAN+rVV10", "starting_structure": "a measured one from the Crystallography Open Database"}, "values": {"mean_charges_e": {"C": -0.02, "H": 0.06, "Cl": -0.27}, "charges_of_unlike_sites_e": {"C1": 0.02, "C2": -0.04, "C3": 0.01, "C4": -0.02, "C5": -0.02, "C6": -0.02, "C7": -0.05, "C8": 0.02, "C9": -0.03, "C10": -0.05, "C11": 0.0, "C12": -0.06, "C13": 0.01, "C14": -0.04, "C15": -0.04, "H1": 0.09, "H2": 0.06, "H3": 0.07, "H4": 0.07, "H5": 0.06, "H6": 0.04, "H7": 0.05, "H8": 0.06, "H9": 0.03, "H10": 0.05}, "mean_basin_volumes_Å3": {"C": 10.8, "H": 6.3, "Cl": 30.3}}, "ground_state": {"method": "r²SCAN+rVV10", "program": "our DFT code", "energy_above_hull_meV_per_atom": 180, "magnetic_order": "none"}, "notes_on_the_results": {"notes": ["The basins leave out 3% of the cell, where the density is under 0.001 electrons per bohr³.", "The remaining notes are on the crystal's structure and ground state.", "Its volume ends 7% smaller than in the measured structure from which it began. The calculation leaves out thermal and zero-point expansion.", "In our tests on crystals of molecules, so narrow a gap in r²SCAN+rVV10 was typically 25 to 40% narrower than HSE06's, which may itself be too narrow."]}, "run_times": {"this_property": ["Our DFT code, r²SCAN+rVV10 single point with Bader charges (52 atoms, 80 k-points): 28 s on 16 vCPUs (AMD EPYC)."]}}